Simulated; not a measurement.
{"formula": "AgPS3", "space_group": "C2/m", "property": "Seebeck coefficient against doping and temperature", "of": {"carriers": "holes"}, "method": {"name": "Boltzmann equation at a constant relaxation time, on HSE06's bands with spin–orbit coupling, as our own script fitted them to its levels and r²SCAN's", "program": "The DFT code and BoltzTraP2 26.3.1", "known_error": "In our only tests with gaps over 1 eV in r²SCAN, on three oxides and TiCoSb, whose gaps reach 2.2 eV, it fell short of all 14 measured coefficients, typically by a third."}, "notes": ["BoltzTraP2 interpolated the bands from 321 k-points that symmetry leaves distinct, and misses further points near the edges by about 1 meV.", "Each mass is that of one parabolic band with as many holes and the same conductivity or Seebeck coefficient.", "The values without an axis are for grains of all orientations side by side. In so low a symmetry the axes are the conductivity's principal ones, which are found anew at each doping and temperature.", "While one sign of carrier conducts, the coefficient depends on how the relaxation time changes with energy, and not on its length. The second set of values has scattering in proportion to the density of states, which in doped crystals missed measurements by more, nearly always falling short, and sometimes had the wrong sign.", "Doping only moves the Fermi level in the static crystal's bands, which is crude at 10²¹ per cm³. Phonon drag and polarons are left out, and whether the crystal can be so doped or so heated isn't calculated.", "The remaining notes are on the crystal's structure and ground state.", "r²SCAN puts Cu's and Ag's filled d levels too high, so such a compound's gap is typically 0.6 to 1.1 eV too narrow, and can close."], "caution": "Some of these results are doubtful; see the notes after them.", "values": {"net_doping_per_cm3": [1e+18, 1e+19, 1e+20, 1e+21], "seebeck_coefficient_microvolt_per_K": {"300 K": [690, 492, 294, 105], "600 K": [754, 555, 357, 162], "900 K": [786, 588, 390, 192]}, "seebeck_coefficient_with_scattering_by_density_of_states_microvolt_per_K": {"300 K": [680, 482, 286, 102], "600 K": [742, 544, 346, 148], "900 K": [771, 572, 374, 174]}, "seebeck_coefficient_by_axis_microvolt_per_K": {"best conducting": {"300 K": [692, 494, 296, 106], "600 K": [754, 556, 357, 161], "900 K": [784, 586, 387, 188]}, "second": {"300 K": [683, 485, 286, 93], "600 K": [738, 540, 341, 180], "900 K": [804, 606, 408, 209]}, "third": {"300 K": [692, 494, 297, 118], "600 K": [770, 571, 373, 145], "900 K": [778, 579, 381, 187]}}, "conductivity_over_relaxation_time_1e18_per_ohm_m_s": {"300 K": [0.014, 0.14, 1.4, 13], "600 K": [0.013, 0.13, 1.3, 12], "900 K": [0.012, 0.12, 1.2, 12]}, "conductivity_over_relaxation_time_by_axis_1e18_per_ohm_m_s": {"best conducting": {"300 K": [0.027, 0.27, 2.7, 25], "600 K": [0.025, 0.25, 2.5, 25], "900 K": [0.024, 0.24, 2.4, 23]}, "second": {"300 K": [0.0083, 0.083, 0.82, 7.3], "600 K": [0.0071, 0.071, 0.7, 6.4], "900 K": [0.0063, 0.063, 0.63, 6.4]}, "third": {"300 K": [0.0062, 0.062, 0.61, 5.9], "600 K": [0.0062, 0.062, 0.62, 6.4], "900 K": [0.0062, 0.062, 0.62, 5.7]}}, "fermi_level_below_the_valence_band_top_eV": {"300 K": [-0.15, -0.09, -0.03, 0.06], "600 K": [-0.35, -0.23, -0.11, 0.04], "900 K": [-0.56, -0.38, -0.2, 0.01]}, "conductivity_mass_in_electron_masses": {"300 K": [2.0, 2.0, 2.1, 2.2], "600 K": [2.2, 2.2, 2.2, 2.3], "900 K": [2.3, 2.3, 2.3, 2.4]}, "seebeck_mass_in_electron_masses": {"300 K": [4.6, 4.6, 4.5, 3.8], "600 K": [3.7, 3.7, 3.7, 3.4], "900 K": [3.2, 3.2, 3.2, 3.0]}, "highest_power_factor_over_relaxation_time_1e10_W_per_m_K2_s": {"300 K": 17, "600 K": 33, "900 K": 43}, "doping_at_that_power_factor_per_cm3": {"300 K": 4e+20, "600 K": 9e+20, "900 K": 1e+21}, "seebeck_coefficient_at_that_power_factor_microvolt_per_K": {"300 K": 171, "600 K": 168, "900 K": 192}, "gap_of_these_bands_eV": 2.33}, "structure": {"cell": {"a": 11.604, "b": 7.022, "c": 7.064, "beta": 129.31}, "sites": [["Ag", "4g", 0, 0.23, 0], ["P", "4i", 0.1523, 0, 0.5886], ["S", "4h", 0, 0.2215, 0.5], ["S", "4i", 0.2, 0, 0.3601], ["S", "4i", 0.3227, 0, 0.9469]], "relaxed_in": "r²SCAN", "starting_structure": "a measured one from the Crystallography Open Database"}, "ground_state": {"method": "r²SCAN", "program": "dft", "energy_above_hull_meV_per_atom": 6, "magnetic_order": "none"}, "notes_on_the_results": {"notes": ["The bands are r²SCAN's, corrected by a fit to HSE06's own levels at 55 k-points. Near the edges the fit misses a point that is left out of it by about 2 meV, on average.", "The bands have a gap of 2.33 eV, against a gap of 1.56 eV in r²SCAN with spin–orbit coupling.", "Within 0.3 eV of their top, the valence bands have maxima at a point near k = (0.4, 0.21, −0.22) (2 valleys) and at Γ (one valley, 0.15 eV lower). Here k is in the reciprocal axes of the conventional cell. Valleys with a barrier of under 15 meV between them count as one.", "The highest power factor is sought among the dopings of 10¹⁷ to 10²¹ per cm³ that give the coefficient the carriers' own sign, and leave the Fermi level within 0.5 eV of the gap. At 900 K it is still rising at one of those limits.", "The remaining notes are on the crystal's structure and ground state.", "Its volume ends 5% larger than in the measured structure from which it began, which is beyond the usual error."]}, "run_times": {"this_property": ["r²SCAN+SOC single point with band energies, 6 runs (10 atoms, 48 k-points): from 7 s (bands at 8 k-points) to 34 s (bands at 151 k-points) on 16 vCPUs (AMD EPYC), summing to 1.8 min.", "Gaussian-process model of a hybrid's correction to the bands, 3 runs: 1 to 2 s each on 4 vCPUs (AMD EPYC), summing to 4 s.", "HSE06+SOC single point with band energies, 2 runs (10 atoms, 16 k-points, light settings): 70 s (bands at 20 k-points) and 75 s (bands at 28 k-points) on 16 vCPUs (AMD EPYC).", "BoltzTraP2, band interpolation and Boltzmann transport (10 atoms, 8 bands, 321 irreducible k-points): 5 s on 4 vCPUs (AMD EPYC).", "BoltzTraP2, band interpolation and search for valleys (10 atoms, 8 bands, 321 irreducible k-points): 3 s on 4 vCPUs (AMD EPYC).", "Together these used 68 vCPU-minutes."]}}